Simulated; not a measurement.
{"formula": "BaAgTe2S4", "space_group": "I-42m", "property": "plasma frequency and Fermi velocity", "method": {"name": "r²SCAN+rVV10", "program": "The DFT code and BoltzTraP2 26.3.1", "known_error": "In our tests on 28 metals, its plasma frequencies missed the measured ones by 13% in the median and were mostly too high, most of all in the magnets Fe and FeSn, at 1.7 and 2.6 times the measured."}, "notes": ["BoltzTraP2 interpolated the bands from 630 irreducible k-points. The sums over the Fermi surface are at 300 K, without spin–orbit coupling. The plasma frequency is Drude's, unscreened. All electrons are taken to have one mean free path λ, which isn't calculated. Correlations that make electrons heavier are left out."], "values": {"plasma_frequency_eV": 3.04, "rms_fermi_velocity_1e5_m_per_s": 5.65, "resistivity_times_mean_free_path_1e-16_ohm_m2": 31.6, "lowest_plasma_frequency_eV": 2.83, "highest_plasma_frequency_eV": 3.14, "resistivity_times_mean_free_path_along_best_axis_1e-16_ohm_m2": 31.4, "resistivity_times_mean_free_path_along_worst_axis_1e-16_ohm_m2": 32.1}, "structure": {"cell": {"a": 7.23, "c": 7.657}, "sites": [["Ag", "2a", 0, 0, 0], ["Ba", "2b", 0, 0, 0.5], ["Te", "4d", 0, 0.5, 0.25], ["S", "8i", 0.209, 0.209, 0.1841]], "relaxed_in": "r²SCAN+rVV10", "starting_structure": "a calculated one from the Alexandria database"}, "ground_state": {"method": "r²SCAN+rVV10", "program": "dft", "energy_above_hull_meV_per_atom": 84, "magnetic_order": "none"}, "notes_on_the_results": {"notes": ["The plasma frequency is 3.14 eV in the ab plane and 2.83 along c, with a root mean square of 3.04. On their own k-mesh, these sums have 0.28 states per eV and atom at the Fermi level.", "The resistivity times λ is 31.4 × 10⁻¹⁶ Ω m² in the ab plane and 32.1 along c, with a harmonic mean of 31.6."]}, "run_times": {"this_property": ["r²SCAN+rVV10 single point with band energies (8 atoms, 6×6×6 k-mesh, bands at 46 k-points): 22 s on 4 vCPUs (AMD EPYC).", "r²SCAN+rVV10 single point with band energies, 6 runs (8 atoms, 6×6×6 k-mesh): from 10 s (bands at 126 k-points) to 28 s (bands at 630 k-points) on 16 vCPUs (AMD EPYC), summing to 2.2 min.", "BoltzTraP2, band interpolation and Boltzmann transport, 4 runs (8 atoms, 5 bands): from 6 s (46 irreducible k-points) to 9 s (265 irreducible k-points) on 4 vCPUs (AMD EPYC), summing to 29 s.", "Together these used 39 vCPU-minutes."]}}